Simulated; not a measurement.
{"formula": "Y2CuAs2", "space_group": "P6_3/mmc", "property": "Bader charges", "method": {"name": "r²SCAN, with Bader's analysis of the density", "program": "our DFT code", "known_error": "In our tests on over 100 crystals, our DFT code's and VASP's mean charges of an element differed by 0.01 e in the median, and by about 0.3 e at most, in perchlorates, where our DFT code's match a calculation with all the electrons."}, "notes": ["Sites are numbered by element in the order of the structure's list, and are given only where an element's atoms differ by 0.05 e or more.", "A Bader charge is not an oxidation state: in a salt it's usually smaller, and in an alloy it also counts how the atoms share the space.", "Our own script averages the atoms' charges, and gives any maximum of the density on a bond between two like atoms of a non-metal or metalloid to those atoms.", "Electrons between the atoms, as in an electride, count as an atom's unless the density has a maximum there."], "structure": {"cell": {"a": 4.099, "c": 14.43}, "sites": [["Y", "4f", "1/3", "2/3", 0.6106], ["Cu", "2b", 0, 0, 0.25], ["As", "2a", 0, 0, 0], ["As", "2c", "1/3", "2/3", 0.25]], "relaxed_in": "r²SCAN", "starting_structure": "a calculated one from the Alexandria database"}, "values": {"mean_charges_e": {"Y": 1.74, "Cu": -0.26, "As": -1.61}, "charges_of_unlike_sites_e": {"As1": -1.92, "As2": -1.3}, "mean_basin_volumes_Å3": {"Y": 15.7, "Cu": 15.6, "As": 29.0}}, "ground_state": {"method": "r²SCAN", "program": "our DFT code", "energy_above_hull_meV_per_atom": 106, "magnetic_order": "none"}, "run_times": {"this_property": ["Our DFT code, r²SCAN single point with Bader charges (10 atoms, 576 k-points): 35 s on 4 vCPUs (Intel Xeon)."]}}